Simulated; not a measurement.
{"formula": "KBa2Al2F11", "space_group": "I4/mmm", "property": "orbital make-up of the electronic states", "method": {"name": "r²SCAN, with Löwdin's projections of the states", "program": "our DFT code", "known_error": "In our tests on 61 crystals, our DFT code and VASP agreed within 0.05 eV on a centre and 1 point on a share nine times in ten, but another choice of orbitals often changes a share by 10 to 60% of itself, and typically moves a centre by 0.1 eV, or by 0.3 for an early metal's d and 0.7 for a metal's p."}, "notes": ["Our DFT code projects the states on free atoms' orbitals, made orthogonal by Löwdin's method, and our own script averages over energy, so counts and shares are approximate.", "A shell's centre is the mean energy of the middle 80% of its filled states, over all its element's atoms, and its marks are the means around their 10% and 90% points. Its count includes its share of the bonds, so a formally empty shell has one too.", "What a shell has below the lowest energy that is counted, as in the 2s bands of N, O and F, is left out, so its count can be short.", "Energies are from the valence-band top, and states are counted down to −12 eV, or −17 for K 3p and Ba 5p. A shell may have gaps between its marks, so its centre is a mean and needn't be a level. Weight in a distant band can pull a mark far out, and the centre too.", "The shares of the highest filled and the lowest empty state are means over any states that are degenerate with them. Those within 0.3 eV can differ, since a flatter band nearby can outweigh that state.", "The empty d shell of Ba is projected on for the shares, and not for the counts.", "The d shell of Ba is wide enough to take in part of the neighbours' states, so its weight in the filled states can be too high.", "These states are calculated without spin–orbit coupling, which would split Ba 5p.", "The remaining notes are on the crystal's structure and ground state.", "The gap of a halide in r²SCAN is typically 25 to 35% too narrow, by our tests."], "caution": "Some of these results are doubtful; see the notes after them.", "values": {"filled_shells": {"K 3p": {"electrons_per_atom": 6.0, "centre_eV": -9.27, "lower_mark_eV": -9.3, "upper_mark_eV": -9.2}, "Ba 5p": {"electrons_per_atom": 5.9, "centre_eV": -8.25, "lower_mark_eV": -8.5, "upper_mark_eV": -6.8}, "Al 3p": {"electrons_per_atom": 0.5, "centre_eV": -2.83, "lower_mark_eV": -5.9, "upper_mark_eV": -1.5}, "F 2p": {"electrons_per_atom": 5.7, "centre_eV": -1.3, "lower_mark_eV": -3.2, "upper_mark_eV": -0.2}}, "shares_within_0.3_eV_of_the_valence_band_top_percent": {"F 2p": 98, "Ba 5d": 1, "the rest": 1}, "shares_within_0.3_eV_of_the_conduction_band_bottom_percent": {"Ba 5d": 10, "Al 3p": 2, "F 2p": 2, "the rest": 86}, "shares_of_the_highest_filled_state_percent": {"F 2p": 100}, "shares_of_the_lowest_empty_state_percent": {"Ba 5d": 7, "Al 3p": 2, "F 2p": 1, "the rest": 91}}, "structure": {"cell": {"a": 5.802, "c": 14.756}, "sites": [["K", "2a", 0, 0, 0], ["Ba", "4d", 0, 0.5, 0.25], ["Al", "4e", 0, 0, 0.38], ["F", "2b", 0, 0, 0.5], ["F", "4e", 0, 0, 0.255], ["F", "16m", 0.2199, 0.2199, 0.3738]], "relaxed_in": "r²SCAN", "starting_structure": "a calculated one, made by putting other elements into a structure from the Materials Project or the Crystallography Open Database and relaxing it with the learned potential PET-OMat"}, "ground_state": {"method": "r²SCAN", "program": "our DFT code", "energy_above_hull_meV_per_atom": 16, "magnetic_order": "none"}, "notes_on_the_results": {"notes": ["The highest energy at which K 3p holds most of the states is −9.24 eV, and the next band begins 0.65 eV above that. The highest energy at which Ba 5p holds most of the states is −8.04 eV, and the next band begins 2.85 eV above that.", "The rest of the states lies in shells that aren't named, such as most elements' outer s, or in no orbital, as between the atoms. At the conduction-band bottom it is so large that the named shells are a poor description. Most metals' empty p shells aren't projected on, so their neighbours' counts and shares take in part of that weight."]}, "run_times": {"this_property": ["Our DFT code, r²SCAN single point with density of states, 2 runs (16 atoms, 5×5×5 k-mesh, 11×11×11 k-mesh for the density of states): 11 to 23 s each on 16 vCPUs.", "Of these, the runs added for the analysis of the shells (methods run: r²SCAN) used 6.1 vCPU-minutes.", "Of these, the runs added for the analysis of the band edges (methods run: r²SCAN) used 2.9 vCPU-minutes.", "A calculation may also rest on runs that weren't added for it."]}}